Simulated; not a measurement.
{"formula": "NaSr2OsO6", "space_group": "P2_1/c", "property": "surface energy and work function", "of": {"face": "(0 0 1)", "terminations": ["O, with 2 Sr at 0.19 Å beneath it as cut", "2 O, with NaOs at 0.32 Å beneath it as cut"]}, "method": {"name": "r²SCAN on a slab", "program": "dft", "known_error": "In our r²SCAN tests on four faces of Fe and Ni, work functions were 0.25 to 1.0 eV too low, and Fe's mean surface energy matched measurement; other magnets' are untested."}, "notes": ["The slab was started in the crystal's magnetic order, and no other was tried at the face.", "The surface stress is rough: in our test on one face of a metal, it went from 0.8 to 1.9 N/m with the mesh and the thickness.", "The moments are sizes, for each element's outermost atoms, however deep those lie. Each is within a sphere whose radius is about 0.4 of its atom's shortest bond, so a change in that bond at the face changes the value by that alone.", "The cut breaks 18.2 Sr–O (2.50 to 2.83 Å), 3.0 Na–O (2.26 Å) and 3.0 Os–O (1.89 Å) bonds per nm², for the two new faces together.", "The slab's two sides differ, so its energy and stress are their means, and any pair of numbers is in the order of the terminations.", "The slab is bare and stoichiometric. A learned potential (PET-OMat) chose its cut and starting positions, from which r²SCAN relaxed it, with its middle held. A reconstruction may have been missed, and no other thickness was tried.", "The values leave out spin–orbit coupling.", "The remaining notes are on the crystal's structure and ground state.", "Without a U, r²SCAN can turn an insulating oxide or halide with moments into a metal.", "The magnetic orders were compared without spin–orbit coupling, which is strong on Os, and can change which is lowest.", "r²SCAN can give a metal moments that are too large, or that the real one lacks, and can choose the wrong order."], "caution": "Some of these results are doubtful; see the notes after them.", "structure": {"cell": {"a": 5.665, "b": 5.828, "c": 9.935, "beta": 125.24}, "sites": [["Na", "2a", 0, 0, 0], ["Sr", "4e", 0.2567, 0.0521, 0.7462], ["Os", "2d", 0.5, 0, 0.5], ["O", "4e", 0.1967, 0.0221, 0.273], ["O", "4e", 0.2635, 0.6801, 0.0371], ["O", "4e", 0.3697, 0.2347, 0.042]], "relaxed_in": "r²SCAN", "starting_structure": "a calculated one from the Open Quantum Materials Database", "slab": {"atoms": 40, "thickness_A": 16.2, "surface_cell": {"a": 5.67, "b": 5.83, "gamma": 90.0}}}, "values": {"mean_surface_energy_J_per_m2": 0.94, "work_function_eV": [3.71, 4.8], "mean_tensile_surface_stress_averaged_over_directions_N_per_m": -0.1, "outer_atoms_move_out_from_slab_middle_A": [{"O": 0.08}, {"O": {"least": -0.58, "greatest": 1.03}}], "moment_within_spheres_of_topmost_atoms_μB": [{"Os": 0.44}, {"Os": 0.31}], "their_moment_within_spheres_in_the_crystal_μB": [{"Os": 0.42}, {"Os": 0.42}]}, "ground_state": {"method": "r²SCAN", "program": "dft", "energy_above_hull_meV_per_atom": 0, "magnetic_order": "ferromagnetic"}, "notes_on_the_results": {"notes": ["Relaxing moves O atoms by up to 1.6 Å, so the values are of a face that has rearranged, and may no longer end as it was cut.", "The remaining notes are on the crystal's structure and ground state.", "Learned potentials relaxed some other structures of this formula and put them higher, and DFT didn't calculate them, so one may still be lower."]}, "run_times": {"this_property": ["The learned potential PET-OMat, first guess at the structure, which DFT may not use (20 atoms): 12 s on 4 vCPUs (AMD EPYC).", "The learned potential PET-OMat, screening and relaxations of candidate slabs, 3 runs (at most 96 atoms): from 2.0 min (1 face) to 5.1 min (14 faces) on 16 vCPUs, summing to 9.4 min.", "r²SCAN relaxation in a fixed cell, 3 runs (40 atoms, spin-polarised, cell with vacuum): from 2.3 min (35 k-points, 7 steps) to 3.9 min (49 k-points, 8 steps) on 16 vCPUs (AMD EPYC), summing to 9.1 min.", "r²SCAN single point, 6 runs (spin-polarised): from 61 s (20 atoms, 800 k-points) to 4.0 min (40 atoms, 100 k-points, cell with vacuum) on 16 vCPUs (AMD EPYC), summing to 13 min.", "Together these used 8.3 vCPU-hours.", "These runs were for 3 cuts of its faces together."]}}